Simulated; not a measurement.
{"formula": "NaAlP2S6", "space_group": "Fdd2", "property": "relaxed structure and formation energy", "method": {"name": "r²SCAN", "program": "dft", "known_error": "On compounds other than oxides and halides in our tests, it missed measured formation enthalpies by 0.06 eV per atom and volumes by 1.6% on average. Its competing phases and elements may have used any of our builds. Put on one zero, their energies agreed within 0.13 meV per atom in nine of ten, but about one magnetic run in fifty ended in another state."}, "notes": ["A learned potential took the relaxation's first steps, and DFT finished it. No distortion of lower symmetry was looked for, except any that an order of spins or orbitals brings, so the crystal may be unstable against one.", "The hull is built from a list of measured and predicted phases of these elements, in the same method. Most of those were relaxed by a learned potential and then loosely by DFT, which in a few left the potential's cell as it was.", "A label such as S1 counts that element's sites, in the structure's order.", "The formation energy is relative to bcc Na, fcc Al, black P (measured enthalpies usually start from red P or else from white P, which lies higher) and orthorhombic S₈.", "Our list of phases has no other structure of this formula, so none was compared.", "The gap in r²SCAN is typically 20 to 30% too narrow, by our tests."], "structure": {"cell": {"a": 8.198, "b": 11.026, "c": 20.862}, "sites": [["Na", "8a", 0, 0, 0], ["Al", "8a", 0, 0, 0.3361], ["P", "16b", 0.1102, 0.4409, 0.6758], ["S", "16b", 0.0038, 0.2786, 0.8487], ["S", "16b", 0.03, 0.2392, 0.5099], ["S", "16b", 0.034, 0.267, 0.668]], "relaxed_in": "r²SCAN", "before_relaxation": {"source": "a calculated one from the Materials Project", "space_group": "Fdd2", "cell": {"a": 8.265, "b": 11.182, "c": 20.974}, "sites": [["Na", "8a", 0, 0, 0], ["Al", "8a", 0, 0, 0.3344], ["P", "16b", 0.11, 0.4404, 0.6742], ["S", "16b", 0.0054, 0.2806, 0.8478], ["S", "16b", 0.0313, 0.2381, 0.5087], ["S", "16b", 0.0336, 0.2684, 0.6657]]}}, "values": {"formation_energy_eV_per_atom": -0.777, "energy_above_hull_meV_per_atom": 0, "cohesive_energy_eV_per_atom": 3.69, "band_gap_eV": 3.06, "gap_is_direct": false, "least_direct_gap_eV": 3.09, "density_g_per_cm3": 2.14, "volume_Å3_per_atom": 23.57, "magnetic_order": "none", "dimensions_of_bonding": 3, "is_polar": true, "nearest_neighbours_Å": {"P–S": 2.02, "Al–S": 2.41, "Na–S": 2.89}, "neighbours": {"Na": "6 S (2 at 2.89, 2 at 2.90 and 2 at 2.94 Å) [NaS₆ octahedron, angles 77 to 108°]", "Al": "6 S (2 at 2.41, 2 at 2.46 and 2 at 2.47 Å) [AlS₆ octahedron, angles 82 to 97°]", "P": "3 S (2 at 2.02 and 1 at 2.04 Å) and 1 P at 2.23 Å", "S1": "1 P at 2.02 Å, 1 Al at 2.46 Å (P–S–Al 85°) and 1 Na at 2.94 Å", "S2": "1 P at 2.04 Å, 1 Al at 2.41 Å (P–S–Al 104°) and 1 Na at 2.89 Å", "S3": "1 P at 2.02 Å, 1 Al at 2.47 Å (P–S–Al 85°) and 1 Na at 2.90 Å"}, "shortest_distances_of_other_pairs_Å": {"Na–Al": 3.88}, "lowest_mixture_of_other_formulas": [{"formula": "AlPS4", "space_group": "P-42c", "share_of_atoms": 0.6, "formation_energy_eV_per_atom": -0.699, "structure_is_from": "the Materials Project"}, {"formula": "Na4P2S6", "space_group": "C2/m", "share_of_atoms": 0.3, "formation_energy_eV_per_atom": -1.012, "structure_is_from": "the Materials Project"}, {"formula": "PS", "space_group": "P2_1/c", "share_of_atoms": 0.1, "formation_energy_eV_per_atom": -0.194, "structure_is_by_analogy": true}], "energy_above_that_mixture_meV_per_atom": -34}, "notes_on_the_results": {"notes": ["Through its 6 S, Na shares edges with 2 Al, and corners with 2 Al and 6 P. Through its 6 S, Al shares edges with 2 Na and 2 P, and corners with 2 Na and 2 P. Through its 3 S, P shares an edge with 1 Al, and corners with 3 Na and 1 Al.", "The PS in the mixture lies 30 meV per atom below a measured form, which is in space group C2/c (COD 2106562).", "The relaxed crystal is itself among the listed phases, one from the Materials Project, and the Materials Project or the COD lists a sample in its space group.", "No moments survive from a start with parallel spins.", "The band gap is indirect, from a point near k = (0.45, 0.29, 0) to Γ. The least direct gap lies at Γ. Here k is in the reciprocal axes of the conventional cell."]}, "run_times": {"relaxation_and_ground_state": ["r²SCAN single point, 2 runs (20 atoms): 23 s (24 k-points, spin-polarised) and 26 s (96 k-points) on 4 vCPUs (AMD EPYC).", "r²SCAN relaxation (20 atoms, 24 k-points, 6 steps): 12 s on 16 vCPUs (AMD EPYC).", "r²SCAN single point with band energies, 2 runs (20 atoms, 24 k-points): 9 s (bands at 20 k-points) and 16 s (bands at 44 k-points) on 16 vCPUs (AMD EPYC).", "r²SCAN single point with band energies (20 atoms, 24 k-points, bands at 15 k-points): 14 s on 4 vCPUs (AMD EPYC).", "Together these used 14 vCPU-minutes."]}}